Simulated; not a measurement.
{"formula": "Gd2CdS4", "space_group": "Fd-3m", "property": "altermagnetism and spin splitting", "method": {"name": "r²SCAN+rVV10", "program": "dft", "known_error": "Its classing of a given order agreed with a second analysis for all 137 antiferromagnets in our tests, and r²SCAN overstated the largest splitting by 40% in the one metal that we set against photoemission (Yang et al., arXiv:2405.12575)."}, "notes": ["These values belong to the calculated collinear order, which may well not be the real one, and another order would have others.", "The remaining notes are on the crystal's structure and ground state.", "The gap in r²SCAN+rVV10 is typically 20 to 30% too narrow, by our tests.", "r²SCAN+rVV10 can choose the wrong magnetic order, or give one to a crystal that really has none."], "caution": "The crystal's structure or ground state is in some doubt; see the notes after the results.", "values": {"is_altermagnet": true, "largest_spin_moment_within_a_sphere_μB": 6.96, "wave_type": "d", "mean_splitting_in_the_top_1_eV_of_filled_states_eV": 0.025, "mean_splitting_in_the_bottom_1_eV_of_empty_states_eV": 0.027, "largest_splitting_in_those_filled_states_eV": 0.167, "is_clearly_below_other_sorts_of_order": false, "best_other_order_less_best_altermagnet_meV_per_magnetic_atom": 0.0}, "structure": {"origin_choice": 2, "cell": {"a": 11.294}, "sites": [["Gd", "16c", 0, 0, 0], ["Cd", "8b", 0.375, 0.375, 0.375], ["S", "32e", 0.244, 0.244, 0.244]], "relaxed_in": "r²SCAN+rVV10", "starting_structure": "a guess, made by putting other elements into another crystal's structure, and relaxing or resizing it with learned potentials"}, "ground_state": {"method": "r²SCAN+rVV10", "program": "dft", "energy_above_hull_meV_per_atom": 42, "magnetic_order": "antiferromagnetic"}, "notes_on_the_results": {"notes": ["In the calculated order, spins are opposed in 2/3 of the Gd–Gd pairs at 3.99 Å. The real crystal's pattern can be another.", "It is an altermagnet, of d-wave type. No translation or inversion takes one spin's atoms to the other's, but a fourfold screw rotation does. So the two spins' bands are split, with a sign that changes across two surfaces through Γ. Of the orders that were searched, the best that isn't an altermagnet lies within 0.5 meV per Gd of it, which is too close to rank. That compares the best order of each sort on the structure and k-points of the search's rougher runs, and so leaves out what each gains by relaxing. The two oppose about the same shares of the near pairs of spins, so a list of orders by those shares may show them as one. An order that alternates from cell to cell is no altermagnet. For each of the 3 distinct ways to double the cell, the one that is most like this order was also run, with no atom moved from this order's own relaxed structure. The lowest of those, which alternates across the (100) planes, lies within 0.5 meV per Gd of it, which is too close to rank. The energy that is given for the best other order counts the lowest of the doubled cells too.", "The splittings leave out spin–orbit coupling, and are between each band and the same band of the other spin at its k-point. A mean splitting is over a mesh of 251 k-points that is skewed to keep off the planes where symmetry allows no splitting. The largest splitting found in the top 1 eV of the filled states is 0.17 eV, between −0.44 and −0.27 eV from the valence top, at a point near k = (0.67, 0.67, 0). Bands are paired in order of energy, which understates a splitting where they cross. Here k is in the reciprocal axes of the conventional cell.", "The remaining notes are on the crystal's structure and ground state.", "Learned potentials relaxed some other structures of this formula and put them higher, and DFT didn't calculate them, so one may still be lower."]}, "run_times": {"this_property": ["r²SCAN+rVV10 single point with band energies (14 atoms, 5×5×5 k-mesh, bands at 125 k-points, spin-polarised): 65 s on 16 vCPUs (Intel Xeon).", "r²SCAN+rVV10 single point, 4 runs (spin-polarised): from 13 s (14 atoms, 4×4×4 k-mesh) to 33 s (28 atoms, 32 k-points) on 16 vCPUs (Intel Xeon), summing to 1.7 min.", "Together these used 44 vCPU-minutes."]}}